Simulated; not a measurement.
{"formula": "Mg2CrTaO6", "space_group": "P2_1/m", "property": "relaxed structure and formation energy", "method": {"name": "r²SCAN+U (U = 1 eV on Cr)", "program": "dft", "known_error": "On oxides and halides with a U in our tests, it missed measured formation enthalpies by 0.03 eV per atom and volumes by 1% on average. Its competing phases and elements may have used any of our builds. Put on one zero, their energies agreed within 0.13 meV per atom in nine of ten, but about one magnetic run in fifty ended in another state."}, "notes": ["A learned potential took the relaxation's first steps, and DFT finished it. No distortion of lower symmetry was looked for, except any that an order of spins or orbitals brings, so the crystal may be unstable against one.", "The values with spin–orbit coupling rest on a further run, with no atom moved and the spins started along c. All the others leave it out.", "The hull is built from a list of measured and predicted phases of these elements, in the same method. Most of those were relaxed by a learned potential and then loosely by DFT, which in a few left the potential's cell as it was.", "The energies of the metals with a U, and of O₂, F₂ and Cl₂, each have a shift that is fitted to measured formation enthalpies.", "A label such as Mg1 counts that element's sites, in the structure's order.", "The formation energy is relative to hcp Mg, Cr's fitted energy, bcc Ta and O₂'s fitted energy.", "Our list of phases has no other structure of this formula, so none was compared.", "The relaxed crystal is itself among the listed phases, one from the Materials Project.", "Its gap is called direct or indirect in the zone of the magnetic cell, which is twice as large as the crystal's primitive cell and folds its bands.", "In our tests on oxides, the gap in r²SCAN with a U missed measured ones by 0.5 eV on average, and was about as often too wide as too narrow.", "r²SCAN+U can choose the wrong magnetic order, or give one to a crystal that really has none."], "values": {"formation_energy_eV_per_atom": -2.896, "energy_above_hull_meV_per_atom": 101, "band_gap_eV": 2.54, "gap_is_direct": true, "least_direct_gap_eV": 2.54, "density_g_per_cm3": 6.15, "volume_Å3_per_atom": 10.2, "magnetic_order": "antiferromagnetic", "kind_of_order_is_decided_in_this_method": true, "net_moment_μB_per_formula_unit": 0.0, "formation_energy_with_spin_orbit_eV_per_atom": -2.895, "band_gap_with_spin_orbit_eV": 2.52, "dimensions_of_bonding": 3, "is_polar": false, "nearest_neighbours_Å": {"Ta–O": 1.96, "Cr–O": 1.99, "Mg–O": 2.0}, "neighbours": {"Mg1": "8 O (4 at 2.05 to 2.10 and 4 at 2.47 to 2.65 Å)", "Mg2": "8 O (4 at 2.00 to 2.22 and 4 at 2.58 to 2.67 Å)", "Cr": "6 O (2 at 1.99, 2 at 2.00 and 2 at 2.02 Å) [CrO₆ octahedron, angles 86 to 94°]", "Ta": "6 O (4 at 1.96 and 2 at 2.02 Å) [TaO₆ octahedron]", "O1": "2 Ta at 2.02 Å and 2 Mg at 2.07 and 2.22 Å", "O2": "2 Mg at 2.00 and 2.05 Å and 2 Cr at 2.02 Å", "O3 and O4": "1 Ta at 1.96 Å, 1 Cr at 1.99 to 2.00 Å and 3 Mg (1 at 2.04 to 2.10 and 2 at 2.47 to 2.67 Å)"}, "shortest_distances_of_other_pairs_Å": {"Mg–Cr": 2.97, "Mg–Ta": 3.08, "Mg–Mg": 3.54, "Cr–Ta": 3.68, "Cr–Cr": 3.75, "Ta–Ta": 3.75}, "lowest_mixture_of_other_formulas": [{"formula": "Mg4Ta2O9", "space_group": "P-3c1", "share_of_atoms": 0.5, "formation_energy_eV_per_atom": -3.187, "structure_is_from": "the Materials Project"}, {"formula": "MgCr2O4", "space_group": "Fd-3m", "share_of_atoms": 0.35, "formation_energy_eV_per_atom": -2.621, "structure_is_from": "the Materials Project"}, {"formula": "MgTa2O6", "space_group": "Pbcn", "share_of_atoms": 0.15, "formation_energy_eV_per_atom": -3.239, "structure_is_by_analogy": true}], "energy_above_that_mixture_meV_per_atom": 101}, "structure": {"cell": {"a": 5.109, "b": 7.505, "c": 5.321, "beta": 90.26}, "sites": [["Mg", "2e", 0.0126, 0.25, 0.4315], ["Mg", "2e", 0.4978, 0.25, 0.9592], ["Cr", "2a", 0, 0, 0], ["Ta", "2d", 0.5, 0, 0.5], ["O", "2e", 0.6313, 0.25, 0.5623], ["O", "2e", 0.8724, 0.25, 0.069], ["O", "4f", 0.1825, 0.067, 0.6822], ["O", "4f", 0.3227, 0.0675, 0.1876]], "relaxed_in": "r²SCAN+U (U = 1 eV on Cr)", "before_relaxation": {"source": "a calculated one from the Alexandria database", "space_group": "P2_1/m", "cell": {"a": 5.188, "b": 7.592, "c": 5.378, "beta": 90.4}, "sites": [["Mg", "2e", 0.0102, 0.25, 0.4356], ["Mg", "2e", 0.5009, 0.25, 0.9618], ["Cr", "2a", 0, 0, 0], ["Ta", "2d", 0.5, 0, 0.5], ["O", "2e", 0.6296, 0.25, 0.5622], ["O", "2e", 0.8738, 0.25, 0.0711], ["O", "4f", 0.183, 0.0664, 0.6798], ["O", "4f", 0.3254, 0.0668, 0.1868]]}}, "notes_on_the_results": {"notes": ["Through its 8 O, Mg1 shares faces with 2 Cr, edges with 4 Mg and 4 Ta, and corners with 6 Mg and 2 Cr. Through its 8 O, Mg2 shares faces with 2 Ta, edges with 4 Mg and 4 Cr, and corners with 6 Mg and 2 Ta. Through its 6 O, Cr shares faces with 2 Mg, edges with 4 Mg, and corners with 2 Mg, 2 Cr (Cr–O–Cr 136°) and 4 Ta. Through its 6 O, Ta shares faces with 2 Mg, edges with 4 Mg, and corners with 2 Mg, 4 Cr and 2 Ta (Ta–O–Ta 137°).", "The MgTa₂O₆ in the mixture lies 6 meV per atom below a measured form, which is in space group P4_2/mnm (COD 2002433).", "Occupations of the d shells' natural orbitals, out of 1 for each spin, with U = 1 eV on Cr: Cr, majority 0.98 × 3, 0.32, 0.29 and minority 0.24, 0.23, 0.10, 0.09, 0.08."]}, "run_times": {"relaxation_and_ground_state": ["The learned potential PET-OMat, first guess at the structure, which DFT may not use (20 atoms): 11 s on 4 vCPUs (AMD EPYC).", "r²SCAN+U single point, 6 runs (20 atoms): from 13 s (54 k-points, light settings) to 23 s (64 k-points, spin-polarised, light settings) on 4 vCPUs (Intel Xeon), summing to 1.8 min.", "r²SCAN+U single point, 17 runs (spin-polarised): from 7 s (20 atoms, 54 k-points, light settings) to 56 s (40 atoms, 96 k-points) on 16 vCPUs (AMD EPYC), summing to 4.8 min.", "r²SCAN+U relaxation (20 atoms, 54 k-points, spin-polarised, 5 steps): 14 s on 16 vCPUs (AMD EPYC).", "r²SCAN+U single point with band energies, 3 runs (40 atoms, spin-polarised): from 17 s (16 k-points, bands at 13 k-points) to 59 s (96 k-points, bands at 73 k-points) on 16 vCPUs (AMD EPYC), summing to 2.0 min.", "r²SCAN+U+SOC single point with band energies (40 atoms, 16 k-points, bands at 13 k-points): 48 s on 16 vCPUs (AMD EPYC).", "Together these used 2.2 vCPU-hours."]}}